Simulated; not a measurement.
{"formula": "Ca2AgTaO6", "space_group": "P2_1/m", "property": "spin–orbit splittings at the band edges", "method": {"name": "r²SCAN with spin–orbit coupling", "program": "dft", "known_error": "In our tests on 11 semiconductors with no atom heavier than tellurium, r²SCAN's split-off energies were typically 5% under the measured ones (in Carrier and Wei, arXiv:cond-mat/0403409), while its gaps are usually too narrow, and its spin splittings have had only one test against measurement (Sakano et al., arXiv:1205.3005)."}, "notes": ["The bands, and so the gap, were made self-consistent with spin–orbit coupling, with no atom moved.", "The crystal has an inversion, which with time reversal keeps every level twofold, so no band's spins are split.", "Coordinates of k are in the reciprocal axes of the conventional cell.", "The remaining notes are on the crystal's structure and ground state.", "In our tests on oxides and fluorides of Cu or Ag that is beyond divalent, the gap in r²SCAN was typically 45 to 65% narrower than HSE06's, which may itself be too wide."], "values": {"r²SCAN_gap_without_the_coupling_eV": 0.83, "r²SCAN_gap_with_the_coupling_eV": 0.82, "valence_top_at": "zone-boundary point k = (0.5, 0, 0)", "conduction_bottom_at": "Γ", "valence_spin_splitting_meV": 0, "valence_spin_splitting_coefficient_α_eV_Å": 0, "conduction_spin_splitting_meV": 0, "conduction_spin_splitting_coefficient_α_eV_Å": 0}, "structure": {"cell": {"a": 5.888, "b": 7.519, "c": 5.969, "beta": 102.72}, "sites": [["Ag", "2a", 0, 0, 0], ["Ca", "2e", 0.035, 0.25, 0.5519], ["Ca", "2e", 0.5262, 0.25, 0.0693], ["Ta", "2d", 0.5, 0, 0.5], ["O", "2e", 0.1097, 0.25, 0.9444], ["O", "2e", 0.3954, 0.25, 0.4539], ["O", "4f", 0.2343, 0.5498, 0.6338], ["O", "4f", 0.3291, 0.5455, 0.1725]], "relaxed_in": "r²SCAN", "starting_structure": "a calculated one from the Materials Project"}, "ground_state": {"method": "r²SCAN", "program": "dft", "energy_above_hull_meV_per_atom": 63, "magnetic_order": "none"}, "notes_on_the_results": {"notes": ["Without the coupling, neither edge is a threefold level that lies clear of the other bands, so no split-off energy is given."]}, "run_times": {"this_property": ["r²SCAN+SOC single point with band energies (20 atoms, 60 k-points, with a search for the band edges over many further k-points): 33 s on 16 vCPUs (AMD EPYC)."]}}